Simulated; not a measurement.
{"formula": "Sc2Fe3Co", "space_group": "R-3m", "property": "magnetic moments under pressure", "method": {"name": "r²SCAN, from cells of slightly less and more volume with the shape and atoms relaxed, at 0 K", "program": "dft", "known_error": "In our tests of r²SCAN on three strongly magnetic metals, the net moment's fall with pressure was within 12% of the measured one in two of them, but three times too small in YFe₂, and in 29 crystals whose d ln m/d ln V was 1 or more, another meta-GGA found no magnetic order in half, and typically differed by a factor of two in the rest."}, "notes": ["The remaining notes are on the crystal's structure and ground state.", "r²SCAN can give a metal moments that are too large, or that the real one lacks, and can choose the wrong order."], "structure": {"cell": {"a": 4.996, "c": 12.058}, "sites": [["Sc", "6c", 0, 0, 0.3748], ["Fe", "9d", 0.5, 0, 0.5], ["Co", "3a", 0, 0, 0]], "relaxed_in": "r²SCAN", "starting_structure": "a calculated one from the Alexandria database"}, "values": {"log_moment_slope_with_log_volume": 0.83, "hydrostatic_bulk_modulus_GPa": 128}, "ground_state": {"method": "r²SCAN", "program": "dft", "energy_above_hull_meV_per_atom": 0, "magnetic_order": "ferrimagnetic"}, "notes_on_the_results": {"notes": ["With 2% less and more volume (steps of 0.02 in ln V), and the shape and atoms relaxed, in the same magnetic order, the pressure changes by +2.64 and −2.47 GPa, which is a bulk modulus of 128 GPa. Each 1% of volume changes a by 0.35% and c by 0.30%.", "The integral of the spin density's size, which is 2.07 μB per atom, changes by −1.69% when squeezed and by +1.62% when stretched, so d ln m/d ln V is 0.83. The net moment changes by −0.058 and +0.045 μB per formula unit."]}, "run_times": {"this_property": ["r²SCAN relaxation in a fixed cell, 5 runs (6 atoms, 1,024 k-points, spin-polarised): from 7 s (3 steps) to 30 s (2 steps) on 16 vCPUs, summing to 75 s."]}}